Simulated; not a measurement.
{"formula": "MgGa2Sn2", "space_group": "P4/mbm", "property": "band gap", "method": {"name": "HSE06, without phonons or spin–orbit coupling", "program": "dft", "known_error": "In our tests HSE06 closed several narrow gaps, of up to 0.3 eV, and an optical one of 0.75 eV. A zero can also be false where the real crystal has a lower symmetry."}, "notes": ["The remaining notes are on the crystal's structure and ground state.", "r²SCAN puts grey tin, the reference for Sn, about 0.1 eV per atom too far below white tin, the metal (against the real difference in Mehl et al., arXiv:2010.07168). So a metal's formation energy can be about 0.1 eV too high for each Sn atom, as our fit to measured intermetallics also finds, with a wide scatter. That changes its energy above the hull only where elemental Sn is a competing phase."], "values": {"band_gap_eV": 0.0, "band_gap_with_spin_orbit_eV": null}, "structure": {"cell": {"a": 7.351, "c": 4.158}, "sites": [["Mg", "2a", 0, 0, 0], ["Ga", "4g", 0.1229, 0.6229, 0], ["Sn", "4h", 0.314, 0.814, 0.5]], "relaxed_in": "r²SCAN", "starting_structure": "a calculated one from the Alexandria database"}, "ground_state": {"method": "r²SCAN", "program": "dft", "energy_above_hull_meV_per_atom": 178, "band_gap_eV": 0.0, "band_gap_with_spin_orbit_eV": 0.0, "magnetic_order": "none"}, "notes_on_the_results": {"notes": ["HSE06 with spin–orbit coupling wasn't run, since so plain a metal would have no gap with it either."]}, "run_times": {"this_property": ["HSE06 single point with band energies (10 atoms, 64 k-points, bands at 5 k-points): 15 s on 16 vCPUs (AMD EPYC)."]}}